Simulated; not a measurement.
{"material": "amorphous In₅₆Ga₂₄Zn₂₀ oxide", "nominal_atomic_percent": {"Ga": 10.0, "In": 23.33, "O": 58.33, "Zn": 8.33}, "how_its_cells_were_made": "The learned potential PET-MAD-S 1.6 cooled 6 melts of about 100 atoms (starting temperature 3100 to 3700 K) at 73 to 240 K/ps, with its pressure corrected to DFT's, to 45% of their starting temperature, and then to 300 K in a few ps. VASP, in r²SCAN+rVV10 without spin, then relaxed each glass's atoms and volume at 0 K. Springs kept the hot anions from pairing. So fast a quench leaves more disorder than a real glass has, and the composition may really crystallise or unmix.", "cell": "Number 5 of 6. One cell's values scatter about the glass's.", "atoms_in_the_cell": {"Ga": 10, "In": 24, "O": 60, "Zn": 9}, "structure": {"method": "A learned potential's quench, last relaxed in r²SCAN+rVV10 by our DFT code.", "cubic_cell_side_angstrom": 11.139, "positions_angstrom": {"Ga": [[3.48, 2.8, 8.06], [10.02, 7.98, 2.4], [4.25, 3.61, 0.48], [4.67, 9.04, 1.58], [6.01, 3.73, 6.87], [7.62, 1.67, 3.53], [10.8, 9.27, 5.38], [9.68, 0.99, 6.21], [10.03, 7.11, 7.36], [5.3, 5.27, 9.53]], "In": [[1.02, 9.64, 0.36], [1.87, 6.64, 0.96], [7.15, 8.02, 3.02], [2.29, 10.87, 6.92], [2.01, 3.93, 3.05], [5.16, 1.02, 6.1], [1.78, 3.93, 10.19], [8.57, 10.66, 0.72], [4.46, 0.98, 2.95], [1.39, 1.49, 1.13], [0.31, 6.07, 4.64], [7.29, 0.87, 8.96], [6.62, 8.42, 9.95], [9.74, 6.42, 10.92], [1.45, 0.22, 4.09], [7.04, 6.54, 6.63], [4.88, 9.06, 5.37], [5.93, 4.15, 3.45], [8.94, 3.9, 5.83], [9.88, 9.88, 8.84], [4.09, 0.4, 10.46], [9.72, 4.39, 2.3], [3.7, 8.25, 9.06], [6.97, 2.53, 0.66]], "O": [[1.04, 5.8, 2.72], [10.37, 7.67, 9.11], [7.78, 3.35, 2.59], [7.89, 10.11, 9.9], [4.88, 9.72, 9.87], [7.05, 7.94, 5.13], [9.14, 4.41, 0.26], [4.22, 3.51, 6.49], [8.59, 1.93, 5.0], [5.81, 1.55, 10.26], [2.54, 1.84, 2.95], [6.32, 8.44, 0.98], [3.09, 2.26, 11.11], [3.93, 4.74, 3.69], [6.9, 8.18, 7.87], [3.37, 7.75, 1.86], [3.85, 7.05, 5.25], [10.22, 2.65, 6.9], [9.88, 4.8, 4.3], [8.74, 0.13, 7.59], [0.25, 3.05, 2.15], [6.28, 10.48, 6.0], [8.95, 5.72, 6.99], [2.08, 8.14, 10.46], [1.5, 9.49, 5.39], [3.59, 9.23, 7.13], [0.0, 7.86, 0.97], [3.87, 4.08, 9.38], [8.46, 1.59, 10.63], [2.67, 6.72, 8.06], [1.63, 1.35, 5.8], [0.42, 2.33, 10.54], [8.73, 9.29, 2.32], [10.38, 10.47, 10.81], [1.59, 4.43, 5.22], [7.4, 0.73, 1.98], [0.94, 10.82, 2.14], [4.99, 6.94, 10.05], [5.87, 1.95, 4.26], [5.91, 4.44, 11.13], [3.85, 1.0, 7.91], [6.12, 6.12, 2.65], [4.22, 10.82, 1.37], [2.8, 4.7, 0.88], [0.48, 10.8, 8.02], [9.6, 8.85, 6.77], [2.01, 0.04, 10.52], [10.43, 11.02, 4.94], [3.83, 11.08, 4.77], [1.67, 2.91, 8.28], [5.16, 2.76, 1.86], [7.79, 6.74, 10.45], [10.56, 7.95, 4.12], [0.48, 6.99, 6.48], [5.25, 8.92, 3.35], [6.23, 5.13, 7.99], [6.86, 4.55, 5.43], [0.62, 5.63, 10.47], [9.02, 6.47, 1.98], [6.58, 2.09, 7.34]], "Zn": [[1.12, 6.98, 9.1], [7.71, 9.46, 6.62], [0.91, 1.08, 9.19], [2.34, 7.76, 6.38], [0.94, 3.03, 6.4], [4.21, 6.73, 3.28], [3.41, 5.12, 5.59], [9.83, 2.88, 10.65], [6.74, 6.19, 0.81]]}}, "density": {"method": "The volume that VASP's r²SCAN+rVV10 gave after the learned potential's quench.", "known_error": "It was 4% from the measured density (root mean square) in 45 oxide glasses and dense films.", "g_per_cm3": 6.01}, "thermal_conductivity": {"method": "Calculated by the harmonic theory of Allen and Feldman, in r²SCAN+rVV10 without spin, by our plane-wave PAW DFT code. That relaxed the cell's atoms again at its volume, to 0.003 eV/Å, and found its force constants by perturbation theory, at 500 eV and Γ. They were interpolated to 4×4×4 wavevectors, with the long-ranged forces of the Born charges. A mode's diffusivity sums its couplings to the others by the heat flux, and we gave that sum's delta function a Gaussian's standard deviation of 0.92 meV, which is four spacings of the lower half of the modes. The modes have Bose–Einstein statistics, and the structure is frozen at every temperature. Anharmonicity, the long free paths of sound waves, any electrons' heat and a film's interfaces are left out.", "known_error": "It usually reads low, and it failed its check on films. For about 55 bulk oxide glasses at room temperature, it gave a median 0.8 of the measured value, and 0.65 to 1.1 for eight in ten. About a quarter of those were measured as diffusivities, which we multiplied by our own heat capacities. For 19 oxide and nitride films the median was 0.8 too, but that range was 0.5 to 1.6, and it predicted the changes between one laboratory's films no better than assuming none. In–Zn and In–Ga–Zn oxides read 0.45 to 0.75, and no oxide of Hf or Zr could be checked. Other temperatures are nearly unchecked, and the cold values can be much lower still, as Si₃N₄'s was at 100 K.", "cautions": ["Some of these results are doubtful; see the notes after them."], "at_300_k_w_per_m_k": 0.746, "along_x_y_and_z_at_300_k_w_per_m_k": [0.707, 0.778, 0.755], "by_temperature_w_per_m_k": {"100 K": 0.451, "150 K": 0.573, "200 K": 0.654, "250 K": 0.709, "300 K": 0.746, "400 K": 0.792, "500 K": 0.816, "600 K": 0.831}, "notes_on_the_results": {"cautions": ["In this cell, some interpolated modes away from Γ are imaginary, and are left out."]}}, "dielectric_response": {"method": "Perturbation theory in r²SCAN+rVV10 by our DFT code, on a shifted 2×2×2 mesh, with the ions' part from the harmonic modes at Γ. One soft mode can dominate that part in a cell.", "known_error": "These weren't themselves checked against measurements. In 356 oxide cells both constants were a median 2% above those of a method in VASP, whose static constant erred by about 25% against measured oxides. That one was 1.6 to 1.8 times too high for five of nine films with much La or Zr, and only 0.4 to 0.6 of the four highest measured constants, those of Nb₂O₅, SrTa₂O₆, LaLuO₃ and a bismuth borate.", "electronic_dielectric_constant": 4.13, "static_dielectric_constant": 14.6, "mean_born_charges_e": {"Ga": 2.81, "In": 3.21, "O": -2.06, "Zn": 2.09}}, "notes_on_the_results": {"remarks": ["2 of the 6 melts showed Bragg peaks at first, and ended amorphous only when cooled again, faster."]}, "run_times": ["r²SCAN+rVV10 relaxation, perturbation theory with a field and Allen–Feldman sums in our DFT code (103 atoms): 834 s on 16 vCPUs (AMD EPYC)."]}